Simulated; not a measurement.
{"material": "amorphous SiO₂/largely crystalline HfO₂ with an oxide layer of 75% Ga and 25% Pr", "family": "dipole layers between amorphous silica and largely crystalline hafnia", "design": {"dopant": "Ga", "codopant": "Pr", "share": 25}, "added_cations_1e14_per_cm2": {"Ga": 5.44, "Pr": 1.81}, "method": "Learned potentials made this structure. NEP89 quenched the two films, and PET-MAD relaxed them, and then, with every mass set to 25 u, melted the middle of the stack at 5000 K, held it at 3200 K for 4.5 ps, cooled it to 1400 K in 9 ps and then to 100 K, and relaxed it. r²SCAN in our DFT code at 500 eV (PAW, Γ point, dipole correction) then relaxed it for up to 12 steps, towards 0.12 eV/Å. Atoms tagged 0 stayed where the potentials put them, and those tagged 2 moved as one body. The undoped stacks' and crystalline oxides' values were calculated beforehand in our DFT code, with the same PAW files. A threshold shift is the vacuum step of a blank, which is the same stack with a layer of HfO₂, less this stack's. The learned potential is poor for open 4f shells, so it melted La in place of Pr, and only the DFT relaxation tells the two apart. There Pr is trivalent, with its 4f electrons held in the core, so their levels are left out of the gap.", "check_against_measurements": "This method missed its check: for six elements, differences between mean shifts were 0.32 V off, where 0.25 was allowed and predicting no change gives 0.44. That supports a large change's direction, and not its size. The other quantities are unchecked. No measured shift was compared for Ga. No measured shift was compared for Pr.", "limits": "There is no silicon channel, gate metal or fixed charge, and the layer was put at the interface by hand. The potentials have no explicit long-range electrostatics. PET-MAD's energies favour large dipoles more than r²SCAN's do, so it probably exaggerates differences between layers. The slab's free faces can set its gap. The melt's height is fixed by an assumed volume for each oxide, which the added thickness mostly repeats.", "note": "This is one small glass. Its step scatters from glass to glass by 0.6 to 1.2 V, depending on the layer, so only the mean of many is a prediction. A state's shares are as our DFT code divides it among the atoms, and another division would give other shares.", "caution": "Some of these results are doubtful; see the notes after them.", "zero_of_the_shifts": "The blank only adds HfO₂ to HfO₂, which should shift nothing, yet its vacuum step lies 0.26 ± 0.05 V from that of the stack with no layer, for an unknown cause. So the zero of these shifts is unsure by about that much, and those from the blank were mostly more negative than the measured ones. This layer's mean shift is negative from the blank and positive from the stack with no layer, so the calculation doesn't show which way it moves a threshold.", "threshold_shift_of_all_cells_V": {"mean": -0.034, "standard_error": 0.068, "cells": 127, "mean_from_the_stack_with_no_layer": 0.227}, "r2SCAN": {"vacuum_step_hafnia_less_silica_eV": -0.797, "slab_gap_eV": 3.963, "highest_filled_state_shares": {"O": 0.94, "Si": 0.0, "Hf": 0.01, "Ga": 0.05, "Pr": 0.0}, "lowest_empty_state_shares": {"O": 0.42, "Si": 0.0, "Hf": 0.57, "Ga": 0.01, "Pr": 0.0}, "threshold_shift_V": -1.202, "largest_force_left_eV_per_angstrom": 0.095, "dopants": {"Ga": {"effective_coordination_number": 3.93, "oxygen_bond_angstrom": 1.853, "share_of_its_oxygens_on_Si": 0.28, "share_of_its_oxygens_on_Hf": 0.5}, "Pr": {"effective_coordination_number": 4.99, "oxygen_bond_angstrom": 2.376, "share_of_its_oxygens_on_Si": 0.42, "share_of_its_oxygens_on_Hf": 0.33}}, "Si_O_Si_bridges": 45, "oxygens_on_one_Si": 6, "O_O_bonds": 0}, "HSE06_on_that_structure": {"vacuum_step_hafnia_less_silica_eV": -0.919, "slab_gap_eV": 5.046}, "structure_from_the_learned_potentials": {"cell_angstrom": [10.5, 10.5, 29.0], "elements": "O O O O Si O O Si O O O Si O O Si O O Si O O O O O O O O O O Si O Si O Si O O Si O Si O O O O Si O Si O O Si O O Si Si Si O O Si O O O O O Si Si O Si Si O Si Si Si O O O O O O O O O O O Hf Hf O Hf Hf O O O O O O O O O O O O O Hf O Hf O Hf O O O Hf O O O O Hf O O O O O Hf O Hf O Hf Hf Hf Hf Hf Hf Hf Hf O O O Hf Hf O O Hf O O O Hf O Hf O O Ga O Ga Pr O Ga Pr Ga Ga O O O O O O Ga O O", "tags": "10111101010011110011001101001001100010001001010101010111000000010100100111211111222121211122212122222212121112221111221211211111212212222222111211111111111111111111", "positions_angstrom": [[1.385, 1.963, 10.082], [8.316, 8.392, 5.581], [4.308, 4.872, 12.494], [1.835, 0.467, 12.136], [1.643, 2.027, 11.724], [8.65, 4.912, 12.422], [6.318, 6.711, 5.402], [3.528, 3.735, 13.419], [1.421, 1.264, 5.656], [6.368, 0.843, 10.684], [6.534, 1.057, 6.081], [5.37, 5.598, 6.094], [4.726, 9.419, 10.39], [4.267, 5.057, 9.728], [9.19, 9.02, 12.985], [0.462, 2.862, 12.42], [9.181, 1.003, 5.722], [1.27, 0.757, 8.953], [8.3, 10.268, 12.384], [7.748, 2.43, 12.147], [0.269, 9.429, 5.857], [5.67, 9.144, 5.889], [8.645, 7.568, 12.435], [3.357, 7.474, 9.206], [2.613, 5.385, 7.697], [6.496, 4.6, 11.051], [7.86, 4.992, 8.258], [8.038, 2.604, 7.439], [5.052, 5.319, 11.118], [3.978, 0.631, 5.857], [2.709, 4.539, 6.313], [9.334, 6.224, 10.195], [3.89, 8.094, 10.602], [3.137, 3.019, 6.61], [5.168, 0.045, 8.154], [8.206, 8.943, 8.481], [1.15, 9.887, 9.838], [0.126, 0.5, 6.239], [1.202, 4.577, 5.72], [2.591, 0.856, 8.026], [5.068, 6.506, 15.566], [9.595, 8.329, 7.902], [6.825, 8.054, 6.163], [4.845, 6.965, 11.342], [2.78, 1.459, 6.525], [2.257, 4.573, 14.061], [8.992, 4.563, 5.919], [9.424, 6.271, 11.848], [10.44, 6.802, 5.928], [3.05, 2.669, 12.3], [10.389, 5.257, 6.401], [1.406, 9.588, 11.431], [3.793, 6.082, 8.537], [0.139, 9.053, 12.23], [8.936, 3.696, 10.128], [7.143, 0.903, 12.142], [3.939, 5.173, 5.425], [8.042, 10.459, 7.915], [7.034, 8.044, 7.792], [0.086, 0.824, 7.852], [4.993, 6.322, 7.494], [9.786, 8.22, 6.287], [7.77, 4.099, 6.908], [7.344, 9.205, 9.846], [9.235, 4.966, 9.128], [5.951, 10.154, 9.637], [6.305, 4.276, 6.25], [5.329, 0.082, 6.531], [7.926, 3.85, 11.417], [7.97, 1.132, 6.804], [10.423, 5.112, 8.036], [2.552, 8.394, 11.494], [6.988, 4.217, 15.684], [9.669, 3.557, 20.034], [5.702, 7.079, 23.544], [7.025, 0.755, 18.882], [4.377, 3.682, 19.962], [8.454, 5.27, 18.485], [3.21, 1.552, 18.23], [5.436, 2.821, 17.394], [8.464, 1.827, 21.782], [1.744, 8.824, 23.17], [4.331, 0.076, 22.071], [3.054, 4.915, 17.01], [9.578, 3.577, 22.071], [6.769, 5.296, 19.613], [5.743, 5.322, 21.588], [9.841, 7.173, 19.979], [1.826, 10.41, 15.69], [6.473, 9.111, 15.414], [8.144, 7.073, 23.596], [2.892, 0.075, 23.595], [3.216, 5.326, 21.783], [4.144, 7.024, 19.98], [0.451, 7.077, 23.542], [1.766, 3.93, 19.467], [5.702, 3.575, 23.546], [0.494, 8.823, 21.585], [2.892, 3.575, 23.598], [1.744, 5.325, 23.17], [8.143, 0.074, 23.594], [6.996, 8.824, 23.172], [3.227, 8.989, 17.377], [1.745, 1.823, 23.17], [1.739, 6.621, 19.117], [0.493, 5.326, 21.584], [9.278, 10.231, 19.883], [3.717, 8.899, 19.297], [7.178, 7.198, 19.953], [3.215, 1.826, 21.782], [8.466, 8.824, 21.781], [8.464, 5.326, 21.78], [0.224, 8.891, 19.369], [9.347, 9.076, 14.589], [4.756, 0.678, 15.823], [5.587, 8.711, 18.361], [8.143, 3.577, 23.598], [5.742, 1.817, 21.588], [6.302, 7.707, 16.685], [0.492, 1.816, 21.586], [8.775, 4.767, 16.538], [1.883, 9.959, 19.578], [6.995, 1.823, 23.172], [7.26, 9.09, 19.48], [5.042, 4.558, 16.307], [3.263, 5.313, 19.059], [1.722, 1.876, 19.539], [0.054, 5.329, 19.361], [4.33, 3.576, 22.074], [5.387, 1.994, 19.254], [2.892, 7.075, 23.596], [5.743, 8.823, 21.588], [8.13, 6.746, 16.123], [9.581, 0.076, 22.069], [6.995, 5.325, 23.172], [3.215, 8.825, 21.781], [0.452, 3.577, 23.54], [4.33, 7.077, 22.071], [5.702, 0.076, 23.544], [0.451, 0.075, 23.542], [7.04, 3.23, 19.638], [8.712, 2.022, 19.032], [10.337, 4.629, 15.062], [9.581, 7.076, 22.069], [5.459, 5.579, 18.115], [1.758, 7.083, 15.436], [0.443, 4.426, 13.352], [4.545, 0.118, 19.995], [1.703, 8.715, 16.301], [6.803, 1.83, 15.822], [0.168, 1.543, 18.566], [1.444, 5.326, 16.044], [3.43, 7.034, 13.776], [3.195, 0.456, 16.729], [9.132, 8.328, 16.244], [4.116, 9.003, 13.596], [0.424, 6.017, 12.395], [6.203, 0.848, 13.461], [0.193, 5.179, 17.381], [8.033, 8.805, 17.685], [8.596, 2.723, 17.18], [5.223, 10.062, 14.43], [0.15, 8.543, 17.321], [4.48, 3.407, 14.658]]}, "structure_after_r2SCAN": {"cell_angstrom": [10.5, 10.5, 29.0], "elements": "O O O O Si O O Si O O O Si O O Si O O Si O O O O O O O O O O Si O Si O Si O O Si O Si O O O O Si O Si O O Si O O Si Si Si O O Si O O O O O Si Si O Si Si O Si Si Si O O O O O O O O O O O Hf Hf O Hf Hf O O O O O O O O O O O O O Hf O Hf O Hf O O O Hf O O O O Hf O O O O O Hf O Hf O Hf Hf Hf Hf Hf Hf Hf Hf O O O Hf Hf O O Hf O O O Hf O Hf O O Ga O Ga Pr O Ga Pr Ga Ga O O O O O O Ga O O", "tags": "10111101010011110011001101001001100010001001010101010111000000010100100111211111222121211122212122222212121112221111221211211111212212222222111211111111111111111111", "positions_angstrom": [[1.322, 1.97, 10.035], [8.316, 8.392, 5.581], [4.276, 4.888, 12.408], [1.826, 0.441, 12.064], [1.594, 1.996, 11.661], [8.662, 4.938, 12.374], [6.318, 6.711, 5.402], [3.46, 3.726, 13.263], [1.421, 1.264, 5.656], [6.384, 0.901, 10.594], [6.534, 1.057, 6.081], [5.37, 5.598, 6.094], [4.731, 9.455, 10.392], [4.271, 5.045, 9.7], [9.163, 9.052, 12.851], [0.401, 2.794, 12.364], [9.181, 1.003, 5.722], [1.27, 0.757, 8.953], [8.324, 10.314, 12.231], [7.738, 2.459, 12.117], [0.269, 9.429, 5.857], [5.67, 9.144, 5.889], [8.599, 7.594, 12.346], [3.401, 7.498, 9.166], [2.613, 5.385, 7.697], [6.511, 4.625, 11.013], [7.86, 4.992, 8.258], [8.038, 2.604, 7.439], [5.071, 5.337, 11.07], [3.978, 0.631, 5.857], [2.709, 4.539, 6.313], [9.28, 6.256, 10.138], [3.912, 8.116, 10.571], [3.137, 3.019, 6.61], [5.168, 0.045, 8.154], [8.206, 8.943, 8.481], [1.17, 9.865, 9.778], [0.126, 0.5, 6.239], [1.202, 4.577, 5.72], [2.591, 0.856, 8.026], [4.962, 6.494, 15.259], [9.595, 8.329, 7.902], [6.825, 8.054, 6.163], [4.879, 6.979, 11.28], [2.78, 1.459, 6.525], [2.196, 4.582, 13.874], [8.992, 4.563, 5.919], [9.403, 6.31, 11.779], [10.44, 6.802, 5.928], [3.004, 2.689, 12.118], [10.389, 5.257, 6.401], [1.409, 9.557, 11.366], [3.793, 6.082, 8.537], [0.111, 9.025, 12.104], [8.956, 3.697, 10.117], [7.15, 0.932, 12.055], [3.939, 5.173, 5.425], [8.042, 10.459, 7.915], [7.034, 8.044, 7.792], [0.086, 0.824, 7.852], [4.993, 6.322, 7.494], [9.786, 8.22, 6.287], [7.77, 4.099, 6.908], [7.335, 9.2, 9.84], [9.235, 4.966, 9.128], [5.956, 10.166, 9.62], [6.305, 4.276, 6.25], [5.329, 0.082, 6.531], [7.928, 3.871, 11.389], [7.97, 1.132, 6.804], [10.423, 5.112, 8.036], [2.529, 8.35, 11.407], [6.872, 4.196, 15.388], [9.536, 3.555, 19.705], [5.536, 7.096, 23.21], [6.87, 0.79, 18.422], [4.254, 3.721, 19.634], [8.324, 5.278, 18.189], [3.061, 1.577, 17.938], [5.294, 2.872, 17.135], [8.299, 1.844, 21.448], [1.579, 8.841, 22.837], [4.165, 0.093, 21.738], [2.947, 4.962, 16.73], [9.413, 3.594, 21.737], [6.644, 5.29, 19.314], [5.577, 5.339, 21.254], [9.681, 7.209, 19.655], [1.67, 10.496, 15.376], [6.416, 9.036, 15.176], [7.978, 7.09, 23.263], [2.726, 0.092, 23.261], [3.05, 5.343, 21.449], [3.995, 7.042, 19.654], [0.286, 7.094, 23.209], [1.617, 3.948, 19.167], [5.536, 3.592, 23.212], [0.328, 8.84, 21.252], [2.727, 3.592, 23.265], [1.578, 5.342, 22.837], [7.978, 0.092, 23.261], [6.831, 8.841, 22.838], [3.037, 9.016, 17.058], [1.579, 1.84, 22.837], [1.589, 6.643, 18.826], [0.327, 5.343, 21.251], [9.09, 10.277, 19.572], [3.555, 8.909, 18.964], [7.018, 7.196, 19.68], [3.05, 1.844, 21.448], [8.301, 8.842, 21.448], [8.298, 5.343, 21.447], [0.056, 8.935, 19.059], [9.324, 9.133, 14.442], [4.673, 0.613, 15.641], [5.428, 8.708, 18.058], [7.977, 3.594, 23.264], [5.577, 1.834, 21.255], [6.195, 7.634, 16.451], [0.326, 1.833, 21.253], [8.663, 4.753, 16.245], [1.729, 9.982, 19.278], [6.829, 1.84, 22.839], [7.058, 9.087, 19.217], [4.958, 4.558, 16.038], [3.091, 5.334, 18.77], [1.559, 1.889, 19.22], [-0.108, 5.358, 19.064], [4.164, 3.593, 21.741], [5.25, 1.999, 18.955], [2.727, 7.092, 23.262], [5.578, 8.84, 21.254], [8.021, 6.722, 15.836], [9.415, 0.093, 21.736], [6.83, 5.342, 22.839], [3.05, 8.842, 21.448], [0.286, 3.594, 23.207], [4.165, 7.094, 21.738], [5.537, 0.093, 23.21], [0.286, 0.092, 23.209], [6.918, 3.219, 19.357], [8.582, 2.002, 18.73], [10.241, 4.642, 14.831], [9.415, 7.093, 21.736], [5.413, 5.654, 17.773], [1.628, 7.125, 15.15], [0.389, 4.414, 13.164], [4.427, 0.113, 19.663], [1.52, 8.793, 15.957], [6.687, 1.814, 15.649], [0.031, 1.52, 18.229], [1.336, 5.379, 15.799], [3.358, 7.006, 13.609], [3.05, 0.481, 16.437], [8.984, 8.309, 16.023], [4.011, 9.033, 13.392], [0.421, 6.036, 12.252], [6.197, 0.819, 13.349], [0.067, 5.24, 17.103], [7.905, 8.733, 17.475], [8.497, 2.737, 16.892], [5.159, 10.012, 14.25], [0.024, 8.573, 17.036], [4.386, 3.307, 14.477]]}, "notes_on_the_results": {"known_limit": "Where our DFT code holds a lanthanide's 4f shell in the core, it uses pslibrary's PAW files with an added f projector. That projector was set by agreement with VASP, so a repeat in VASP isn't wholly independent. "}, "run_times": ["melt and quench of 2 cells with the learned potential PET-MAD, 64 runs (164 atoms): 2,189 to 5,315 s each on 4 vCPUs (AMD EPYC, Intel Xeon).", "r²SCAN relaxation in our DFT code, 127 runs (164 atoms): 112 to 1,288 s each on 16 vCPUs (AMD EPYC, Intel Xeon).", "HSE06 single point in our DFT code, 4 runs (164 atoms): 423 to 804 s each on 16 vCPUs (AMD EPYC, Intel Xeon).", "r²SCAN relaxation in our DFT code (164 atoms): 599 s on 16 vCPUs (AMD EPYC)."]}